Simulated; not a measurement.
{"property": "XPS core-level shifts at a defect", "host": "4H-SiC", "formula": "SiC", "space_group": "P6_3mc", "defect": "B on a site of C next to a vacancy of C", "symbol": "B_C–v_C(+1)", "charge": 1, "series": ["Core-level shifts of B in 4H-SiC", "Core-level shifts of the host's atoms around a guest on a site of C next to a vacancy of C in 4H-SiC"], "method": "Every value is calculated by DFT, and not measured, in the plane-wave PAW program VASP 6.6.1. The cell has 160 sites, on a lattice from r²SCAN in our DFT code, with one mean-value k-point, a cutoff of 410 eV and the PAW files B_GW, C and Si_GW. The start is the lowest state of this charge in an earlier search of many sites, shapes and spins, in r²SCAN and HSE06. Its relaxation is in the meta-GGA r²SCAN, as a closed shell. That state's bonds, charges and core levels are used to choose at most three atoms, within 5.5 Å of the defect. On that structure, r²SCAN, the screened hybrid HSE06 and the GGA PBEsol give each one's binding energy as the difference of two total energies (ΔSCF), without and with a whole core hole. Its electron leaves the cell, the valence electrons relax, and the atoms and the other core electrons are held. The hole has no spin, and there is no spin–orbit coupling. Such an energy holds a constant of the PAW file, so only its shift is given, from a reference in the same supercell. Our own code aligns each cell with the perfect one by its far atoms' core levels, and takes out the potential of a charged defect's images, as Kumagai and Oba's point charges (Phys. Rev. B 89, 195205) in the crystal's calculated static permittivity. Bader charges are from critic2, with the smooth valence density summed in the whole density's basins, so they can differ from all-electron ones. The warm-ups start from neutral atoms' density, which in a charged cell draws a harmless warning from VASP's mixer (BRMIX).", "definitions": "A positive shift is to a higher binding energy. It's that between two peaks of one sample, with one Fermi level, in the limit of few defects. A defect that moves the Fermi level also moves all the peaks together, which isn't counted. A charged defect's own potential is counted, with no screening by free carriers or by a nearby defect of the other sign. The initial-state part is from the Kohn–Sham core level in the ground state, and the screening part is the rest, which is negative where the electrons screen the hole better than at the reference. The final state is the one that an SCF with a closed shell reached, and there are no satellites, widths or intensities. Few atoms lie beside a dilute defect, so a shift doesn't show that its peak could be seen. A small v is a vacancy.", "lab_check": "This method missed its lab check, whose mark was a mean miss of 25%. On 36 shifts of a host's atom with one or two known bonds changed, r²SCAN's mean miss was 0.63 eV, or 56% of the measured shifts' mean size (59% in HSE06 and 52% in PBEsol). Of the 34 that were measured at 0.3 eV or more, it gave 33 the right sign and 1 almost no shift, but it gave the smaller shift of Si–H in silicon the wrong sign. All are lines of O, C, Si, Ge or As, so no metal's line was checked, and none was measured at a lone defect in a bulk crystal. They are of the same bond at a surface, at an interface or in a film, where its strain, screening and charge differ. Our shift was too large in 13 of the 14 where our defect was charged (mostly O–H), and too small in 15 of the 22 where it was neutral. On 6 shifts between two forms of a guest, mostly in heavily doped or implanted samples, r²SCAN's mean miss was 2.55 eV (89%), with every sign right. Most of that miss is from two shifts in SiO₂ between forms of opposite charge, which it made about 2.5 times too large.", "known_error": "In our tests in r²SCAN, a cell about twice as large moved 35 shifts at 16 charged defects by a mean 0.02 eV (1.5% of their mean size) and at most 0.08, and 12 shifts at 6 neutral ones by a mean 0.04 eV (6%) and at most 0.15, at a deep defect in silicon. A cutoff of 600 eV with harder PAW files for the light elements moved 20 shifts by a mean 0.01 eV (0.7%). Like atoms' core levels in the perfect cells differ by up to 0.04 eV, and mostly by under 0.01, so a shift of under 0.1 eV means little. Searching 61 defects again, with three times the random moves, found a lower state at 7 of their 183 stable charges (4%).", "notes": ["In our test on one pair of gas molecules, the frozen core of this PAW file for B made the B 1s shift 7% larger than all-electron ΔSCF's in PySCF.", "In our tests on a few gas molecules, the frozen core of this PAW file for Si made Si 2p shifts about 10% larger than all-electron ΔSCF's in PySCF with bonds to F or Cl, and about 20% with bonds to O."], "lines": [{"line": "B 1s", "atom": "B1", "which": "the defect's own B", "neighbours_in_r²SCAN": "4 Si at 1.87 to 1.95 Å", "Bader_charge_in_r²SCAN_e": -2.53, "against": "the line of B_Si(-1) in the same crystal", "shift_eV": {"r²SCAN": -2.83, "HSE06": -2.85, "PBEsol": -2.56}, "agreement_between_methods": "The three methods agree on the sign. They span 0.29 eV, or 11% of their mean size.", "parts_in_r²SCAN_eV": {"initial_state": -2.49, "screening": -0.34}, "alignment_and_images_included_in_r²SCAN_eV": 0.68, "reference_sites_in_r²SCAN": [{"neighbours": "4 C at 1.77 to 1.78 Å", "Bader_charge_e": 1.7}]}, {"line": "Si 2p", "atom": "Si2", "which": "the Si whose bonds the defect changes most, or one of several such, which is on or near a site of its own, 1.9 Å from the nearest part of the defect", "neighbours_in_r²SCAN": "2 C at 1.85 to 1.86 Å and 1 B at 1.87 Å", "Bader_charge_in_r²SCAN_e": 2.1, "against": "the line of Si on the same kind of site in the perfect crystal", "shift_eV": {"r²SCAN": -0.15, "HSE06": -0.01, "PBEsol": -0.1}, "shift_from_the_mean_line_of_all_its_sites_eV": {"r²SCAN": -0.13, "HSE06": 0.0, "PBEsol": -0.08}, "agreement_between_methods": "The three methods don't settle the sign, as at least one is within 0.1 eV of zero. They span 0.14 eV.", "parts_in_r²SCAN_eV": {"initial_state": 0.27, "screening": -0.42}, "alignment_and_images_included_in_r²SCAN_eV": 0.27, "reference_sites_in_r²SCAN": [{"share": 0.5, "neighbours": "4 C at 1.88 to 1.89 Å", "Bader_charge_e": 2.74, "shift_from_the_mean_eV": -0.02}, {"is_this_atom's": true, "share": 0.5, "neighbours": "4 C at 1.89 to 1.90 Å", "Bader_charge_e": 2.73, "shift_from_the_mean_eV": 0.02}]}, {"line": "C 1s", "atom": "C10", "which": "of the C at and around the defect, the one with the largest initial-state shift, which is on or near a site of its own, 3.1 Å from the nearest part of the defect", "neighbours_in_r²SCAN": "4 Si at 1.84 to 1.93 Å", "Bader_charge_in_r²SCAN_e": -2.71, "against": "the line of C on the same kind of site in the perfect crystal", "shift_eV": {"r²SCAN": 0.64, "HSE06": 0.65, "PBEsol": 0.61}, "shift_from_the_mean_line_of_all_its_sites_eV": {"r²SCAN": 0.61, "HSE06": 0.63, "PBEsol": 0.59}, "agreement_between_methods": "The three methods agree on the sign. They span 0.04 eV, or 6% of their mean size.", "parts_in_r²SCAN_eV": {"initial_state": 0.74, "screening": -0.1}, "alignment_and_images_included_in_r²SCAN_eV": 0.25, "reference_sites_in_r²SCAN": [{"is_this_atom's": true, "share": 0.5, "neighbours": "4 Si at 1.88 to 1.90 Å", "Bader_charge_e": -2.73, "shift_from_the_mean_eV": -0.03}, {"share": 0.5, "neighbours": "4 Si at 1.89 Å", "Bader_charge_e": -2.73, "shift_from_the_mean_eV": 0.03}]}], "structure_in_r²SCAN": {"shape": "One B lies on a 4-fold site of C, with 4 Si at 1.87 to 1.95 Å. A 4-fold site of C is empty, 3.04 Å from the B. The empty site of C is of kind 2 of 2, which has 4 Si at 1.89 Å in the perfect crystal. The site of C that holds B is of kind 2 of 2, which has 4 Si at 1.89 Å in the perfect crystal.", "largest_force_eV_per_Å": 0.03, "triplet_above_the_closed_shell_at_this_structure_and_k_point_eV": 2.18, "nearest_and_most_shifted_atoms": {"columns": "atom, x, y and z (Å from the defect's middle), Bader charge (e), and initial-state shift (eV; B 1s, C 1s and Si 2p) from its own site in the perfect crystal, or for one of the defect's own atoms from its reference", "rows": ["B1 -0.750 -1.324 -0.008 -2.53 -2.49", "Si2 -0.933 0.390 0.716 +2.10 +0.27", "Si3 0.776 -2.257 0.663 +2.58 -0.33", "Si4 -0.803 -1.347 -1.921 +2.60 -0.30", "Si5 0.752 3.154 0.661 +2.10 +0.95", "Si6 -2.352 -2.224 0.655 +2.54 -0.16", "Si7 2.373 0.389 0.669 +2.21 +1.01", "Si8 0.759 1.316 -2.046 +2.34 +1.12", "C9 2.308 -1.339 0.003 -2.69 +0.60", "C10 -0.790 2.209 -2.486 -2.71 +0.74", "C11 -0.791 3.971 0.003 -2.70 +0.69", "C12 2.288 3.975 0.000 -2.71 +0.63", "C13 0.766 -0.455 -2.528 -2.71 +0.56", "C14 3.824 1.333 0.001 -2.71 +0.66", "C15 2.299 2.216 -2.495 -2.71 +0.69", "C16 2.277 0.439 2.530 -2.70 +0.73"]}, "references": {"B_Si(-1)": "One B lies on a 4-fold site of Si, with 4 C at 1.77 to 1.78 Å. The site of Si that holds B is of kind 2 of 2, which has 4 C at 1.89 to 1.90 Å in the perfect crystal."}, "primitive_cell_Å": ["3.0779 0.0000 0.0000", "-1.5390 2.6655 0.0000", "0.0000 0.0000 10.0772"], "supercell_matrix": [[0, 4, 0], [2, -1, -1], [-5, -2, 0]], "nearest_image_Å": 12.3}, "run_times": ["r²SCAN relaxation in VASP, with core levels and a triplet's single point, 2 runs (159 to 160 atoms): 277 to 600 s each on 16 vCPUs (AMD EPYC).", "r²SCAN relaxation of the perfect cell in VASP, with core levels and Bader charges (160 atoms): 369 s on 16 vCPUs (AMD EPYC).", "r²SCAN single point in VASP, and its Bader charges in critic2, 3 runs (159 to 160 atoms): 183 to 231 s each on 16 vCPUs (AMD EPYC).", "r²SCAN single points without a core hole and with each, in VASP, from a semilocal warm-up, 4 runs (159 to 160 atoms): 379 to 752 s each on 16 vCPUs (AMD EPYC, Intel Xeon).", "HSE06 single point without a core hole, in VASP, from a semilocal warm-up, 3 runs (159 to 160 atoms): 400 to 651 s each on 16 vCPUs (AMD EPYC).", "HSE06 single point with a core hole, in VASP, from a semilocal warm-up, 8 runs (159 to 160 atoms): 380 to 755 s each on 16 vCPUs (AMD EPYC).", "PBEsol single points without a core hole and with each, in VASP, from a semilocal warm-up, 4 runs (159 to 160 atoms): 191 to 427 s each on 16 vCPUs (AMD EPYC).", "PBEsol single point without a core hole, in VASP, from a semilocal warm-up (160 atoms): 72 s on 16 vCPUs (AMD EPYC)."]}